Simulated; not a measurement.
{"formula": "Mn2FeGa", "space_group": "Imm2", "property": "magnetic ground state among collinear orders", "method": {"name": "r²SCAN", "program": "dft", "known_error": "On metals of V to Ni other than oxides and halides in our tests, it told rightly whether a magnet has a net moment or is an antiferromagnet in 82 of 96, made strong magnets' net moments 14% too large on average, and gave moments to 13 of 22 that have no magnetic order. Its competing phases and elements may have used any of our builds. Put on one zero, their energies agreed within 0.13 meV per atom in nine of ten, but about one magnetic run in fifty ended in another state."}, "notes": ["The moments are spins alone, and a site's is that within a sphere whose radius is about 0.4 of its atom's shortest bond.", "A label such as Mn1 counts that element's sites, in the structure's order.", "Moments that are too large can reverse the polarisation's sign, as they do in iron.", "r²SCAN puts the magnetic metals Cr, Fe and Co too low in energy beside many of their compounds, so one that has been made can seem unstable, most of all where that element is among its competing phases.", "In our tests r²SCAN made most magnetic metals' net moments too large, a few by over half. A weak moment can be several times too large, and even a large one may not be real.", "r²SCAN's large moments on Mn made several metals' volumes over 5% too large in our tests."], "values": {"magnetic_order": "ferrimagnetic", "kind_of_order_is_decided_in_this_method": true, "net_moment_μB_per_formula_unit": 0.93, "magnetisation_T": 0.21, "site_moments_μB": {"Mn1": 3.15, "Mn2": -3.67, "Fe": 1.7, "Ga": -0.07}, "spin_polarisation_at_fermi_level_percent": -40, "list_of_orders": [{"order": "the ground state's order (spins opposed in none of the Fe–Mn1 pairs at 2.61 Å, all of the Fe–Mn2 pairs at 2.61 Å and all of the Mn1–Mn2 pairs at 2.62 Å)", "energy_meV_per_magnetic_atom": -79}, {"order": "spins opposed in none of the Fe–Mn1 pairs at 2.61 Å, none of the Fe–Mn2 pairs at 2.61 Å and all of the Mn1–Mn2 pairs at 2.62 Å (2.4 μB on Fe)", "energy_meV_per_magnetic_atom": -50}, {"order": "spins opposed in none of the Fe–Mn1 pairs at 2.61 Å, all of the Fe–Mn2 pairs at 2.61 Å and none of the Mn1–Mn2 pairs at 2.62 Å (2.6 μB on Fe)", "energy_meV_per_magnetic_atom": -27}, {"order": "parallel spins (2.6 μB on Fe)", "energy_meV_per_magnetic_atom": 0}, {"order": "spins opposed in all of the Fe–Mn1 pairs at 2.61 Å, none of the Fe–Mn2 pairs at 2.61 Å and all of the Mn1–Mn2 pairs at 2.62 Å", "energy_meV_per_magnetic_atom": 12.2}, {"order": "Fe opposed to Mn (spins opposed in all of the Fe–Mn1 pairs at 2.61 Å, all of the Fe–Mn2 pairs at 2.61 Å and none of the Mn1–Mn2 pairs at 2.62 Å)", "energy_meV_per_magnetic_atom": 232}]}, "measured": ["Measured on Mn2FeGa (tetragonal Heusler (D0_22-type), I4/mmm): saturation moment per atom 0.1775 μB (5 K, magnetometry)."], "structure": {"cell": {"a": 3.614, "b": 3.761, "c": 7.576}, "sites": [["Mn", "2a", 0, 0, 0], ["Mn", "2b", 0, 0.5, 0.2497], ["Fe", "2a", 0, 0, 0.5004], ["Ga", "2b", 0, 0.5, 0.7519]], "relaxed_in": "r²SCAN", "starting_structure": "a calculated one from the Open Quantum Materials Database"}, "ground_state": {"method": "r²SCAN", "program": "dft", "energy_above_hull_meV_per_atom": 31}, "notes_on_the_results": {"notes": ["By their coarse meshes of k-points, the list's energies can be several meV off. The list's structure is the one to which the ground state's order relaxed, which favours that order. Once they have relaxed too, others can lie far closer to it.", "The polarisation is averaged over about 0.1 eV, and is negative since it favours the minority spin.", "The crystal's relaxation began in space group F-43m with 4 atoms in the primitive cell, and didn't keep that symmetry.", "Spins are opposed in all of the Fe–Mn2 pairs at 2.61 Å and in all of the Mn1–Mn2 pairs at 2.62 Å.", "This is the lowest state found from 35 collinear starts. The list's distances and energies, per Mn or Fe atom, are from rougher runs with fewer k-points, on one structure close to the final one. With the two compared states relaxed and with the full k-points, this state lies 57 meV per Mn or Fe atom below parallel spins. The list leaves out further states."]}}